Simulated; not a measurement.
{"formula": "Ca2ScZrSb4", "space_group": "P2/m", "property": "Bader charges", "method": {"name": "r²SCAN+rVV10, with Bader's analysis of the density", "program": "our DFT code", "known_error": "In our tests on over 100 crystals, our DFT code's and VASP's mean charges of an element differed by 0.01 e in the median, and by about 0.3 e at most, in perchlorates, where our DFT code's match a calculation with all the electrons."}, "notes": ["A Bader charge is not an oxidation state: in a salt it's usually smaller, and in an alloy it also counts how the atoms share the space.", "Our own script averages the atoms' charges, and gives any maximum of the density on a bond between two like atoms of a non-metal or metalloid to those atoms.", "Electrons between the atoms, as in an electride, count as an atom's unless the density has a maximum there.", "The values leave out spin–orbit coupling."], "values": {"mean_charges_e": {"Ca": 1.4, "Sc": 1.58, "Zr": 1.62, "Sb": -1.5}, "mean_basin_volumes_Å3": {"Ca": 14.7, "Sc": 12.3, "Zr": 16.3, "Sb": 41.8}}, "structure": {"cell": {"a": 7.326, "b": 4.226, "c": 7.668, "beta": 108.51}, "sites": [["Ca", "1a", 0, 0, 0], ["Ca", "1e", 0.5, 0.5, 0], ["Sc", "1f", 0, 0.5, 0.5], ["Zr", "1g", 0.5, 0, 0.5], ["Sb", "2m", 0.2429, 0, 0.7254], ["Sb", "2n", 0.2588, 0.5, 0.2743]], "relaxed_in": "r²SCAN+rVV10", "starting_structure": "a calculated one from the Alexandria database"}, "ground_state": {"method": "r²SCAN+rVV10", "program": "our DFT code", "energy_above_hull_meV_per_atom": 25, "magnetic_order": "none"}, "run_times": {"this_property": ["Our DFT code, r²SCAN+rVV10 single point with Bader charges (8 atoms, 384 k-points): 14 s on 16 vCPUs (AMD EPYC)."]}}